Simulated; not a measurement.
{"formula": "La2PtAl", "space_group": "Amm2", "property": "electric field gradients and quadrupole couplings", "method": {"name": "r²SCAN", "program": "dft", "known_error": "These runs use the DFT code's usual PAW data, as the ground state did."}, "notes": ["The gradients are for atoms at rest. Vzz is the tensor's principal value of largest size. A coupling is the size of eQVzz/h, for the isotope's tabulated quadrupole moment Q (Stone, IAEA, INDC(NDS)-0833, 2021). A site's number counts its element's sites in the structure's order.", "Spin–orbit coupling is left out, which can move the gradients at and beside Pt. In our tests it moved some heavy elements' by next to nothing, and Bi's in Bi₂Se₃ by over half.", "We haven't compared a gradient at Pt with measurement, so the known error doesn't cover it.", "The gradients are those of the magnetic state, whose order, uneven filling of the orbitals or slight distortion can give a site a gradient or an asymmetry that the structure's symmetry forbids. Where it makes a site's atoms differ, the largest is given. An NQR line leaves out the hyperfine field of that order, which would split it."], "caution": "Some of these results are doubtful; see the notes after them.", "values": {"sites": {"La1": {"Vzz_1e21_V_per_m2": -4.97, "asymmetry": 0.83, "isotope": "139La", "quadrupole_coupling_size_MHz": 24.7, "highest_NQR_line_MHz": 4.91}, "La2": {"Vzz_1e21_V_per_m2": -8.41, "asymmetry": 0.58, "isotope": "139La", "quadrupole_coupling_size_MHz": 41.9, "highest_NQR_line_MHz": 8.65}, "Pt": {"Vzz_1e21_V_per_m2": -26.3, "asymmetry": 0.67, "Vzz_axis": "along a"}, "Al": {"Vzz_1e21_V_per_m2": -1.09, "asymmetry": 0.43, "isotope": "27Al", "quadrupole_coupling_size_MHz": 3.88, "highest_NQR_line_MHz": 1.13}}}, "structure": {"cell": {"a": 4.398, "b": 4.704, "c": 10.51}, "sites": [["La", "2a", 0, 0, 0], ["La", "2b", 0.5, 0, 0.2966], ["Pt", "2a", 0, 0, 0.7188], ["Al", "2b", 0.5, 0, 0.5975]], "relaxed_in": "r²SCAN", "starting_structure": "a calculated one from the Alexandria database"}, "ground_state": {"method": "r²SCAN", "program": "dft", "energy_above_hull_meV_per_atom": 73, "magnetic_order": "ferromagnetic", "kind_of_order_is_decided_in_this_method": false}, "notes_on_the_results": {"notes": ["By Löwdin's projections in the DFT code, Pt's d orbitals hold 9.00 electrons, and dxy + dx²−y² − (dxz + dyz)/2 − dz² is +0.04, with z along the axis of Vzz. These counts move charge from anions to cations, so they compare only between sites with like neighbours, and to about 0.03 electron. A positive imbalance makes Vzz more positive, but uneven p orbitals, which aren't counted, often outweigh it.", "The gradient at Pt is what is left of large parts that cancel.", "At La1, La2 and Al, a coarser mesh of k-points may change the gradient by up to a quarter, or by 0.04 × 10²¹ V/m² where it is small.", "Where the asymmetry is near 1, Vzz's sign and axis say little.", "The remaining notes are on the crystal's structure and ground state.", "The magnetic order is undecided, since the lowest states are too close to rank with confidence. DFT often gives a metal weak moments that the real one lacks, so this one's may not be real."]}, "run_times": {"this_property": ["r²SCAN single point with electric field gradients (4 atoms, 9,216 k-points, spin-polarised): 6.0 min on 16 vCPUs (Intel Xeon).", "r²SCAN single point with electric field gradients on a coarser k-mesh as a check (4 atoms, 3,744 k-points, spin-polarised): 4.8 min on 4 vCPUs (Intel Xeon).", "r²SCAN single point (4 atoms, 2,048 k-points, spin-polarised): 70 s on 16 vCPUs (AMD EPYC).", "Together these used 2.2 vCPU-hours."]}}